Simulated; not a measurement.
{"formula": "GdY(PO4)2", "space_group": "I-4m2", "property": "magnetocrystalline anisotropy and orbital moments", "method": {"name": "r²SCAN with spin–orbit coupling, in the projected form, by second variation, and then self-consistently", "program": "dft", "known_error": "On insulators of Gd and Eu in our tests, the results that passed our checks missed the measured anisotropy by up to 0.4 meV for each such atom. r²SCAN has no unique form for spins that can tilt. On 60 random magnets with small cells, in the DFT code but with older PAW data and coarser k-meshes, the spin–orbit part in its multicollinear form, which we trust less, differed from the projected form's by a median of 21%, and had the other sign for 6."}, "notes": ["These values belong to the calculated collinear order, which may well not be the real one, and another order would have others.", "A half-filled f shell has next to no orbital moment, so its own anisotropy is small. In our tests on gadolinium and on compounds of it and of europium, the results that passed our checks missed the measured anisotropy by up to 0.4 meV for each such atom in insulators, in r²SCAN, and by up to 1.8 in metals, in PBEsol.", "The anisotropy is for 0 K, and includes the dipolar energy. We haven't tested the orbital moments against measurements.", "The remaining notes are on the crystal's structure and ground state.", "The gap in r²SCAN is typically 20 to 30% too narrow, by our tests.", "r²SCAN can choose the wrong magnetic order, or give one to a crystal that really has none."], "caution": "Some of these results are doubtful; see the notes after them.", "structure": {"cell": {"a": 6.947, "c": 6.063}, "sites": [["Gd", "2a", 0, 0, 0], ["Y", "2c", 0, 0.5, 0.25], ["P", "2b", 0, 0, 0.5], ["P", "2d", 0, 0.5, 0.75], ["O", "8i", 0.1749, 0, 0.6568], ["O", "8i", 0.3271, 0, 0.0909]], "relaxed_in": "r²SCAN", "starting_structure": "a guess, made by putting other elements into another crystal's structure, and relaxing or resizing it with learned potentials"}, "values": {"anisotropy_constant_MJ_per_m3": 0.045, "anisotropy_energy_meV_per_magnetic_atom": 0.041, "easy_axis": "c", "direction_is_clear_of_the_known_error": false, "spin_magnetisation_T": 0.56, "orbital_moments_μB": {"spins along c": {"Gd": 0.015}, "spins along a": {"Gd": 0.014}}}, "ground_state": {"method": "r²SCAN", "program": "dft", "energy_above_hull_meV_per_atom": 2, "magnetic_order": "ferromagnetic", "kind_of_order_is_decided_in_this_method": false}, "notes_on_the_results": {"notes": ["Spin–orbit coupling is added to the collinear state by second variation, and then self-consistently. In r²SCAN the spin moments within atomic spheres are Gd 6.88 μB. Without spin–orbit coupling, and on a rough k-mesh, the gap is about 5.1 eV. With the coupling, the narrowest in the self-consistent runs is 4.94 eV.", "The easy axis comes out as c. Spins at right angles to it, along a, cost 0.041 meV per magnetic atom more, so K = 0.045 MJ/m³. K is less than semilocal functionals can miss by for half-filled f shells, so which direction is easier isn't settled.", "In meV per magnetic atom, the energy along a less that along c is made of +0.0399 from spin–orbit coupling in second variation, −0.0014 from making it self-consistent and +0.0024 from the dipolar fields between the atoms (without a sample's shape). Half the change in each element's spin–orbit energy is Gd +0.0433, Y −0.0012, P −0.0001, O +0.0013. That splits what two elements cause together equally between them, and would add up to the first part if second order were exact.", "Orbital moments are means over a site's atoms, projected on orthogonalised (Löwdin) atomic orbitals, in second variation, and positive where parallel to the atom's spin.", "The anisotropy field 2|K|/M would be 0.202 T and the hardness 0.43, but no field, magnetic hardness or energy product is given as a value, since K's sign isn't settled.", "The dipolar part is summed over the spin density of the run without spin–orbit coupling. It leaves out each atom's field on itself, taking an atom to be all the points that lie nearest to it. With touching spheres as the atoms, it would be +0.0026 meV per magnetic atom, in place of +0.0024.", "In its projected form, r²SCAN sees the spin density only along the direction that is being tested, so a tilt of the spins away from that direction has no exchange field.", "The finest k-mesh has 512 points, with a smearing of 0.05 eV. The directions are compared by their free energies at that smearing. The PAW data and the cutoff, of 594 eV, are the defaults of the DFT code.", "The remaining notes are on the crystal's structure and ground state.", "The magnetic order is undecided, since the lowest states are too close to rank with confidence."]}, "run_times": {"this_property": ["r²SCAN single point (12 atoms, 4×4×4 k-mesh, spin-polarised): 9 s on 8 vCPUs (Intel Xeon).", "NumPy and SciPy, dipolar sum over the spin density: 4 s on 8 vCPUs (Intel Xeon).", "r²SCAN single point with force-theorem magnetic anisotropy, continued from the converged state (12 atoms, 4×4×4 k-mesh, 8×8×8 k-mesh for the non-self-consistent bands, spin-polarised): 36 s on 8 vCPUs (Intel Xeon).", "r²SCAN+SOC single point, 2 runs (12 atoms, 8×8×8 k-mesh, non-collinear): 72 s to 2.7 min each on 8 vCPUs (Intel Xeon).", "Together these used 38 vCPU-minutes."]}}